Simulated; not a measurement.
{"formula": "Li2Cr3WO8", "space_group": "Cc", "property": "effective masses", "method": {"name": "r²SCAN+U without spin–orbit coupling or phonons, as the bare bands' conductivity masses, averaged over each edge's carriers at 300 K", "program": "The DFT code and BoltzTraP2 26.3.1"}, "notes": ["A carrier's mass is the harmonic mean over directions.", "The distance to the next band is the least at one k-point, among the states within 0.1 eV of the edge.", "A density-of-states mass is that of one band with both spins which would hold as many carriers.", "Spin–orbit coupling on its heavy atoms can change the masses markedly.", "The moments are held in their order, which a real crystal may have lost at 300 K. Another order, even of nearly the same energy, can halve or double a heavy mass.", "These masses can depend strongly on the U, and with the same U two codes differed by a quarter in one of our tests. Real carriers in such a crystal may hop as small polarons, which are left out.", "Coordinates of k are in the reciprocal axes of the conventional cell.", "The remaining notes are on the crystal's structure and ground state.", "The gap in r²SCAN+U may be too narrow, but a U on Mo or W can also open a gap in a crystal that is really a metal.", "The magnetic orders were compared without spin–orbit coupling, which is strong on W, and can change which is lowest.", "r²SCAN+U can choose the wrong magnetic order, or give one to a crystal that really has none.", "With a U, an order of the d orbitals can distort a crystal far more than it really does."], "caution": "Some of these results are doubtful; see the notes after them.", "values": {"electron_mass_mₑ": 11, "electron_masses_by_direction_mₑ": {"at 20° from the normal to the bc plane": 7.1, "at 11° from [10−1]": 11, "along b": 18}, "electron_density_of_states_mass_mₑ": 5.8, "effective_density_of_conduction_states_at_300_K_per_cm3": 3.5e+20, "conduction_bottom_at": "Γ", "distance_to_the_next_conduction_band_of_its_spin_eV": 0.0, "distance_to_the_conduction_bottom_of_the_other_spin_eV": 0.43, "hole_mass_mₑ": 2.4, "hole_masses_by_direction_mₑ": {"along b": 1.8, "at 20° from c": 2.0, "at 20° from the normal to the bc plane": 4.6}, "hole_density_of_states_mass_mₑ": 1.5, "effective_density_of_valence_states_at_300_K_per_cm3": 4.4e+19, "valence_top_at": "zone-boundary point k = (0, 1, 0)", "distance_to_the_next_valence_band_of_its_spin_eV": 0.19, "distance_to_the_valence_top_of_the_other_spin_eV": 0.88}, "structure": {"cell": {"a": 5.82, "b": 10.148, "c": 9.522, "beta": 90.56}, "sites": [["Li", "4a", 0, 0.0016, 0], ["Li", "4a", 0.0001, 0.3335, 0.4107], ["Cr", "4a", 0.0042, 0.1702, 0.7216], ["Cr", "4a", 0.2466, 0.4146, 0.7221], ["Cr", "4a", 0.2558, 0.0835, 0.2205], ["W", "4a", 0.0007, 0.3342, 0.9954], ["O", "4a", 0.0009, 0.4822, 0.8497], ["O", "4a", 0.0016, 0.0013, 0.8162], ["O", "4a", 0.2237, 0.2611, 0.8478], ["O", "4a", 0.2435, 0.413, 0.101], ["O", "4a", 0.2458, 0.084, 0.6029], ["O", "4a", 0.2832, 0.2382, 0.3531], ["O", "4a", 0.4978, 0.3344, 0.6032], ["O", "4a", 0.4998, 0.1669, 0.1137]], "relaxed_in": "r²SCAN+U (U = 1 eV on Cr and 3 eV on W)", "starting_structure": "a calculated one from the Materials Project"}, "ground_state": {"method": "r²SCAN+U", "program": "dft", "energy_above_hull_meV_per_atom": 19, "magnetic_order": "ferrimagnetic", "kind_of_order_is_decided_in_this_method": false}, "notes_on_the_results": {"notes": ["The remaining notes are on the crystal's structure and ground state.", "The crystal's relaxation began in space group P6_3mc with 28 atoms in the primitive cell, and didn't keep that symmetry.", "The lowest calculated mixture of competing phases rests on the fitted energy of W, with which that metal's compounds are usually off by 0.1 eV for each of its atoms, and seldom by over 0.3. Alloys and other metal-rich compounds of W are left out in r²SCAN+U, and one of them might lower the mixture.", "The magnetic order is undecided, since the lowest states are too close to rank with confidence.", "The gap depends on the order: in r²SCAN+U and on the same k-points, another state, with opposed spins and no net moment, has a gap that is 0.30 eV wider."], "on_the_method": {"known_error": "We have no test on magnets or on bands as narrow as its electrons', whose masses depend strongly on the functional and the U, and whose real carriers often hop as small polarons."}}, "run_times": {"this_property": ["r²SCAN+U single point with band energies, 5 runs (28 atoms, 128 k-points, spin-polarised): from 60 s (bands at 55 k-points) to 3.8 min (bands at 296 k-points) on 16 vCPUs, summing to 12 min.", "BoltzTraP2, band interpolation and Boltzmann transport (28 atoms, 8 bands, 480 irreducible k-points): 5 s on 4 vCPUs (Intel Xeon).", "Together these used 3.3 vCPU-hours."]}}